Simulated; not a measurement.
{"formula": "Cs2ThBr4Cl2", "space_group": "C2/m", "property": "Bader charges", "method": {"name": "r²SCAN+rVV10, with Bader's analysis of the density", "program": "our DFT code", "known_error": "In our tests on over 100 crystals, our DFT code's and VASP's mean charges of an element differed by 0.01 e in the median, and by about 0.3 e at most, in perchlorates, where our DFT code's match a calculation with all the electrons."}, "notes": ["A Bader charge is not an oxidation state: in a salt it's usually smaller, and in an alloy it also counts how the atoms share the space.", "Our own script averages the atoms' charges, and gives any maximum of the density on a bond between two like atoms of a non-metal or metalloid to those atoms.", "The values leave out spin–orbit coupling.", "The remaining notes are on the crystal's structure and ground state.", "The gap of a halide in r²SCAN+rVV10 is typically 25 to 35% too narrow, by our tests."], "structure": {"cell": {"a": 13.27, "b": 7.882, "c": 6.212, "beta": 91.88}, "sites": [["Cs", "4i", 0.3314, 0, 0.7382], ["Th", "2a", 0, 0, 0], ["Br", "8j", 0.0906, 0.2596, 0.7546], ["Cl", "4i", 0.1666, 0, 0.2516]], "relaxed_in": "r²SCAN+rVV10", "starting_structure": "a calculated one from the Alexandria database"}, "values": {"mean_charges_e": {"Cs": 0.87, "Th": 2.5, "Br": -0.7, "Cl": -0.73}, "mean_basin_volumes_Å3": {"Cs": 38.7, "Th": 20.6, "Br": 39.6, "Cl": 34.2}}, "ground_state": {"method": "r²SCAN+rVV10", "program": "our DFT code", "energy_above_hull_meV_per_atom": 6, "magnetic_order": "none"}, "run_times": {"this_property": ["Our DFT code, r²SCAN+rVV10 single point with Bader charges (9 atoms, 120 k-points): 40 s on 4 vCPUs (Intel Xeon)."]}}